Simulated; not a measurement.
{"formula": "CsVF5", "space_group": "C2/c", "property": "orbital make-up of the electronic states", "method": {"name": "r²SCAN+U (U = 1 eV on V), with Löwdin's projections of the states", "program": "our DFT code", "known_error": "In our tests on eleven compounds of Cr to Ni, VASP's U, which acts on other orbitals than our DFT code's, gave the d states 1 to 9 points more of the valence edge, in one made the lowest empty state another band's, and moved the d states' centre up by up to 0.4 eV and the anion's p down by up to 0.6 in the five where those were compared, while another choice of orbitals often changes a share by 10 to 60% of itself."}, "notes": ["Our DFT code projects the states on free atoms' orbitals, made orthogonal by Löwdin's method, and our own script averages over energy, so counts and shares are approximate.", "A shell's centre is the mean energy of the middle 80% of its filled states, over all its element's atoms, and its marks are the means around their 10% and 90% points. Its count includes its share of the bonds, so a formally empty shell has one too.", "What a shell has below the lowest energy that is counted, as in the 2s bands of N, O and F, is left out, so its count can be short.", "Energies are from the valence-band top, and states are counted down to −12 eV, or −17 for Cs 5p. A shell may have gaps between its marks, so its centre is a mean and needn't be a level. Weight in a distant band can pull a mark far out, and the centre too.", "The U lowers the filled states of the shell that it acts on and raises the empty ones, so these figures depend on its size.", "The shares of the highest filled and the lowest empty state are means over any states that are degenerate with them. Those within 0.3 eV can differ, since a flatter band nearby can outweigh that state.", "The rest of the states lies in shells that aren't named, such as most elements' outer s, or in no orbital, as between the atoms. Most metals' empty p shells aren't projected on, so their neighbours' counts and shares take in part of that weight.", "The empty d shell of Cs isn't projected on, so the other atoms' shares take in part of that weight.", "These states are calculated without spin–orbit coupling, which would split Cs 5p.", "The remaining notes are on the crystal's structure and ground state.", "In our tests on five chlorides and bromides, the gap in r²SCAN with a U was up to 1.5 eV too narrow. We have tested no fluoride, whose gap may be several eV too narrow.", "r²SCAN+U can choose the wrong magnetic order, or give one to a crystal that really has none.", "A U can give moments to a compound with one d electron that really has none, as it does the metal SrVO₃, and VO₂, whose ions really pair.", "With a U, an order of the d orbitals can distort a crystal far more than it really does."], "caution": "The crystal's structure or ground state is in some doubt; see the notes after the results.", "values": {"filled_shells": {"Cs 5p": {"electrons_per_atom": 6.0, "centre_eV": -6.02, "lower_mark_eV": -6.7, "upper_mark_eV": -4.4}, "V 3d": {"electrons_per_atom": 2.7, "centre_eV": -3.92, "lower_mark_eV": -6.1, "upper_mark_eV": 0.0}, "F 2p": {"electrons_per_atom": 5.6, "centre_eV": -3.84, "lower_mark_eV": -5.7, "upper_mark_eV": -2.7}}, "shares_within_0.3_eV_of_the_valence_band_top_percent": {"V 3d": 68, "F 2p": 29, "the rest": 2}, "shares_within_0.3_eV_of_the_conduction_band_bottom_percent": {"V 3d": 79, "F 2p": 18, "the rest": 3}, "shares_of_the_highest_filled_state_percent": {"V 3d": 68, "F 2p": 30, "the rest": 2}, "shares_of_the_lowest_empty_state_percent": {"V 3d": 80, "F 2p": 17, "the rest": 3}, "other_spins_edge_below_the_valence_band_top_eV": 2.28, "other_spins_edge_above_the_conduction_band_bottom_eV": 0.7, "top_and_bottom_have_opposite_spins": false}, "structure": {"cell": {"a": 11.329, "b": 8.21, "c": 7.691, "beta": 132.75}, "sites": [["Cs", "4e", 0, 0.471, 0.25], ["V", "4a", 0, 0, 0], ["F", "4e", 0, 0.0434, 0.25], ["F", "8f", 0.005, 0.2173, 0.5434], ["F", "8f", 0.2178, 0.0023, 0.7181]], "relaxed_in": "r²SCAN+U (U = 1 eV on V)", "starting_structure": "a calculated one from the Alexandria database"}, "ground_state": {"method": "r²SCAN+U", "program": "our DFT code", "energy_above_hull_meV_per_atom": 47, "magnetic_order": "ferromagnetic", "kind_of_order_is_decided_in_this_method": false}, "notes_on_the_results": {"notes": ["The highest energy at which Cs 5p holds most of the states is −6.04 eV, with no empty range between that and the next filled states.", "The remaining notes are on the crystal's structure and ground state.", "The crystal's structure is within 0.1 Å of space group Imma.", "The crystal's relaxation began in space group Imma with 14 atoms in the primitive cell, and didn't keep that symmetry.", "The crystal lies 47 meV per atom above another structure of this formula, one built by analogy with a form of RbCrF₅, in space group Pmc2_1.", "The magnetic order is undecided, since the lowest states are too close to rank with confidence.", "The electrons with a U may settle in several states, and this is the lowest that a search found in this cell."]}, "run_times": {"this_property": ["Our DFT code, r²SCAN+U single point with density of states (14 atoms, 5×5×5 k-mesh, 10×10×10 k-mesh for the density of states, spin-polarised): 62 s on 16 vCPUs (AMD EPYC)."]}}